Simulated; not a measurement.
{"formula": "Mg4In4Ga", "space_group": "I4/mmm", "property": "optical response and colour of a metal", "method": {"name": "r²SCAN", "program": "dft", "known_error": "In our tests on 21 metals, its reflectance near 633 nm missed the measured one by 4 percentage points in the median, but by 19 to 28 in copper, TiN and AuAl₂, and in an earlier test by 38 in VN."}, "notes": ["The spectrum is that of independent particles, without local fields or spin–orbit coupling. The free electrons' damping isn't calculated, but taken as 0.1 eV. The transitions between bands are smeared by 0.1 eV, and their lifetimes, which would smooth peaks and dips, are left out.", "A reflectance is a flat surface's at normal incidence, and the colour is that of its mirror reflection in daylight. They and ε are means over polarisations. The film is free-standing and has that mean ε, and the sunlight is AM1.5G. The sphere is far smaller than the wavelength, and a value for a range is a mean over photon energy.", "The lowest plasmon is taken as the first energy at which ε₁ rises through zero with an ε₂ under 2, or under 5 if that zero is sharp. The strongest peak of energy loss can lie far higher. Over 8 eV ε₁ often grazes zero, so the plasmon can be many eV wide, and another zero could have counted. Its energy hasn't been tested against measurement."], "values": {"unscreened_plasma_energy_of_free_electrons_eV": 7.5, "least_unscreened_plasma_energy_over_polarisations_eV": 7.38, "polarisation_of_plasmon_and_onset": "none, as they are those of the mean ε", "lowest_plasmon_eV": 11.64, "interband_onset_eV": null, "reflectance_percent": {"450 nm": 89, "550 nm": 88, "633 nm": 88, "650 nm": 88}, "permittivity_at_633_nm": {"ε1": -39, "ε2": 17}, "interband_ε2": {"0.5 eV": 165, "0.75 eV": 116, "1 eV": 84, "1.25 eV": 57, "1.5 eV": 34, "2 eV": 15, "3 eV": 4.5, "5 eV": 1.1}, "plasmonic_quality_−ε1/ε2_at_633_nm": 2.2, "colour_CIELAB": {"L*": 95, "a*": 1, "b*": -1, "C*": 1}, "sunlight_absorbed_by_an_opaque_piece_percent": 12, "daylight_through_a_10_nm_film_percent": 15, "width_of_hyperbolic_range_eV": 0.0, "absorption_of_a_small_sphere_in_water_um2_per_um3": {"400 to 700 nm": 4.3, "700 to 1350 nm": 1.1}, "mean_interband_ε2_from_800_to_2500_nm": 85}, "structure": {"cell": {"a": 9.43, "c": 4.575}, "sites": [["Mg", "8i", 0.3266, 0, 0], ["In", "8h", 0.3334, 0.3334, 0], ["Ga", "2a", 0, 0, 0]], "relaxed_in": "r²SCAN", "starting_structure": "a calculated one from the Alexandria database"}, "ground_state": {"method": "r²SCAN", "program": "dft", "energy_above_hull_meV_per_atom": 70, "magnetic_order": "none"}, "notes_on_the_results": {"notes": ["The free electrons' plasma energy is 7.50 eV (7.6 across c and 7.4 along c). With the transitions between bands, the lowest plasmon lies at 11.64 eV, where the mean ε₁ rises through zero and ε₂, with the free electrons' part, is 0.08.", "The mean ε₂ of the transitions between bands is already over 1 at 0.3 eV, the lowest energy that is looked at, so no onset is given. A clear window, in which it stays under 1 just above the plasmon, is looked for only where the plasmon lies under 5 eV.", "The absorption of a small sphere of it in water has no strong, clear peak between 0.5 and 5 eV, but rises to 98 μm² per μm³ by 5 eV. The sphere's plasmon needs ε₁ near −3.5 and a small ε₂."]}, "run_times": {"this_property": ["r²SCAN single point with independent-particle optics (9 atoms, 320 k-points, 80-point k-mesh for the optics, 112 bands, k·p interpolation between the k-points): 69 s on 4 vCPUs (AMD EPYC)."]}}